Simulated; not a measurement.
{"material": "monolayer MoS₂ on Pd(111)", "family": "contacts to monolayer semiconductors", "design": {"channel": "MoS2", "contact": "Pd", "face": null}, "system": "monolayer MoS₂ on Pd(111)", "channel": "MoS₂", "contact": "Pd", "contact_structure": "fcc", "contact_face": "(111)", "method": "One unstrained sheet on a slab of the contact, relaxed in r²SCAN+rVV10 by our DFT code, with 0.1 eV of Gaussian smearing, from a structure that the learned potential PET-MAD had chosen and relaxed. The free sheet's HSE06 band edges, with spin–orbit shifts from r²SCAN in VASP, are placed by the electrostatic potential at the sheet's innermost atoms. The values are the cells' weighted mean.", "check_against_measurements": {"summary": "Against published spectra of 18 monolayers on clean conductors (such as those of Bruix et al.), hole barriers were 0.20 eV off (root mean square, and 0.64 at worst), and the change from one channel to another 0.13 eV off, while three monolayer transistors' electron barriers (Xing et al. and Liu et al.) were 0.16 to 0.63 eV under the calculated ones. The change from one contact to another is much less sure: in those spectra it was 0.23 eV off, no better than predicting no change (0.20), and in devices, mostly of thicker flakes that were calculated as one sheet, it was 0.34 eV off against 0.42, a gain that rests on one laboratory's series, with only 5 of 14 large calculated changes measured at half their size or more. One more measured contact gave no result, as its relaxation didn't settle. A later comparison, with one spectrum each of MoSSe, WSSe, PtTe₂, phosphorene, arsenene and PbI₂ (such as that of Sakano et al.), was worse: their hole barriers were 0.38 eV off (0.73 for phosphorene), and a change of channel 0.41 eV, against 0.73 for predicting none. Beyond those, only the dichalcogenides of Mo and W, PtSe₂, InSe and GaSe were compared. The other properties, the metallic compounds and most of the other contacts weren't.", "properties": {"electron barrier": {"bar": "missed, with an error of 0.23 eV in a change of contact in spectra, against 0.20 for predicting no change, though it met the bar in devices and, over all the spectra, for a change of channel", "least_change_taken_as_resolved": "0.45 eV"}, "hole barrier": {"bar": "missed, with an error of 0.23 eV in a change of contact in spectra, against 0.20 for predicting no change, though it met the bar in devices and, over all the spectra, for a change of channel", "least_change_taken_as_resolved": "0.45 eV"}}, "failed": {"a barrier's change between two contacts, against spectra": "an error in a change of 0.23 eV, against a bar of 0.40 and 0.20 for predicting no change, though it beat that against devices"}}, "limits": "This is an ideal, clean and static contact to an undoped sheet, unlike a metal that is evaporated straight onto one. The free sheet's edges are moved rigidly, which leaves out the contact's screening of the gap and the mixing of their states. Barriers read from transistors can be far lower. Only Fe, Co and Ni have spin, and no charge density wave is looked for. The sheet can shift one thin slab's work function by up to about 0.3 eV.", "caution": "Some of these results are doubtful; see the notes after them.", "definitions": "The electron barrier is the sheet's conduction edge less the Fermi level, and the hole barrier the Fermi level less its valence edge. The spacing is between the two facing planes of atoms. The work of separation parts the two without letting either relax.", "free_sheet": {"lattice_A": [3.172, 3.172], "ionisation_energy_eV": 6.305, "electron_affinity_eV": 4.228}, "values": {"electron_barrier_eV": 0.918, "hole_barrier_eV": 1.159, "work_function_of_slab_underside_eV": 5.334, "vacuum_level_change_on_adding_sheet_eV": -0.227, "rigid_work_of_separation_J_per_m2": 1.394, "spacing_between_outer_planes_A": 2.259}, "cells": [{"contact_thickness": "4 planes", "contact_strains": [-0.001, -0.001], "area_A2": 26.15, "weight": 0.5, "values": {"electron_barrier_eV": 0.947, "hole_barrier_eV": 1.131, "work_function_of_slab_underside_eV": 5.354, "vacuum_level_change_on_adding_sheet_eV": -0.215, "rigid_work_of_separation_J_per_m2": 1.386, "spacing_between_outer_planes_A": 2.259}, "largest_force_eV_per_A": 0.022, "structure_from_learned_potential": {"cell_A": [[0.0, 5.495, 0.0], [-4.758, -2.747, 0.0], [0.0, 0.0, 26.192]], "symbols": ["Mo", "S", "S", "Mo", "S", "S", "Mo", "S", "S", "Pd", "Pd", "Pd", "Pd", "Pd", "Pd", "Pd", "Pd", "Pd", "Pd", "Pd", "Pd", "Pd", "Pd", "Pd", "Pd"], "positions_A": [[-4.767, 2.744, 17.614], [-4.767, 4.563, 19.192], [-4.766, 4.617, 16.056], [-1.595, 2.745, 17.639], [-1.582, 4.584, 19.192], [-1.628, 4.556, 16.054], [-3.18, 5.492, 17.639], [-3.193, 7.331, 19.192], [-3.145, 7.304, 16.054], [0.002, 2.705, 13.81], [-2.414, 1.388, 13.809], [0.001, -0.002, 13.8], [-2.347, -1.354, 13.808], [-3.965, 1.374, 11.532], [-1.586, 2.747, 11.532], [-3.965, -1.374, 11.532], [-1.586, 0.0, 11.532], [-3.172, 2.747, 9.277], [-0.793, 4.121, 9.277], [-3.172, 0.0, 9.277], [-0.793, 1.374, 9.277], [-2.379, -1.374, 7.0], [0.0, 0.0, 7.0], [-2.379, 1.374, 7.0], [0.0, 2.747, 7.0]]}, "structure_after_dft": {"cell_A": [[0.0, 5.495, 0.0], [-4.758, -2.747, 0.0], [0.0, 0.0, 26.192]], "symbols": ["Mo", "S", "S", "Mo", "S", "S", "Mo", "S", "S", "Pd", "Pd", "Pd", "Pd", "Pd", "Pd", "Pd", "Pd", "Pd", "Pd", "Pd", "Pd", "Pd", "Pd", "Pd", "Pd"], "positions_A": [[-4.767, 2.744, 17.624], [-4.768, 4.568, 19.185], [-4.767, 4.609, 16.055], [-1.595, 2.744, 17.636], [-1.589, 4.579, 19.185], [-1.623, 4.56, 16.056], [-3.182, 5.492, 17.638], [-3.187, 7.327, 19.185], [-3.153, 7.307, 16.055], [0.0, 2.708, 13.81], [-2.414, 1.391, 13.81], [0.0, -0.001, 13.753], [-2.346, -1.354, 13.81], [-3.965, 1.374, 11.52], [-1.586, 2.747, 11.52], [-3.965, -1.374, 11.52], [-1.586, 0.0, 11.52], [-3.172, 2.747, 9.279], [-0.793, 4.121, 9.279], [-3.172, 0.0, 9.279], [-0.793, 1.374, 9.279], [-2.379, -1.374, 7.015], [0.0, 0.0, 7.015], [-2.379, 1.374, 7.015], [0.0, 2.747, 7.015]]}}, {"contact_thickness": "5 planes", "contact_strains": [-0.001, -0.001], "area_A2": 26.15, "weight": 0.5, "values": {"electron_barrier_eV": 0.89, "hole_barrier_eV": 1.188, "work_function_of_slab_underside_eV": 5.314, "vacuum_level_change_on_adding_sheet_eV": -0.239, "rigid_work_of_separation_J_per_m2": 1.402, "spacing_between_outer_planes_A": 2.259}, "largest_force_eV_per_A": 0.02, "structure_from_learned_potential": {"cell_A": [[0.0, 5.495, 0.0], [-4.758, -2.747, 0.0], [0.0, 0.0, 28.451]], "symbols": ["Mo", "S", "S", "Mo", "S", "S", "Mo", "S", "S", "Pd", "Pd", "Pd", "Pd", "Pd", "Pd", "Pd", "Pd", "Pd", "Pd", "Pd", "Pd", "Pd", "Pd", "Pd", "Pd", "Pd", "Pd", "Pd", "Pd"], "positions_A": [[-3.182, -0.004, 19.899], [-3.194, 1.836, 21.451], [-3.146, 1.808, 18.314], [-0.01, -0.004, 19.873], [-0.01, 1.815, 21.451], [-0.009, 1.868, 18.315], [-1.597, 2.744, 19.898], [-1.584, 4.583, 21.452], [-1.63, 4.554, 18.314], [0.001, 2.705, 16.07], [-2.415, 1.388, 16.071], [0.0, -0.003, 16.062], [-2.347, -1.355, 16.068], [-3.965, 1.374, 13.792], [-1.586, 2.747, 13.792], [-3.965, -1.374, 13.792], [-1.586, 0.0, 13.792], [-3.172, 2.747, 11.53], [-0.793, 4.121, 11.53], [-3.172, 0.0, 11.53], [-0.793, 1.374, 11.53], [-2.379, -1.374, 9.276], [0.0, 0.0, 9.276], [-2.379, 1.374, 9.276], [0.0, 2.747, 9.276], [-1.586, 0.0, 7.0], [-3.965, -1.374, 7.0], [-1.586, 2.747, 7.0], [-3.965, 1.374, 7.0]]}, "structure_after_dft": {"cell_A": [[0.0, 5.495, 0.0], [-4.758, -2.747, 0.0], [0.0, 0.0, 28.451]], "symbols": ["Mo", "S", "S", "Mo", "S", "S", "Mo", "S", "S", "Pd", "Pd", "Pd", "Pd", "Pd", "Pd", "Pd", "Pd", "Pd", "Pd", "Pd", "Pd", "Pd", "Pd", "Pd", "Pd", "Pd", "Pd", "Pd", "Pd"], "positions_A": [[-3.183, -0.004, 19.89], [-3.19, 1.832, 21.434], [-3.151, 1.808, 18.304], [-0.01, -0.004, 19.869], [-0.011, 1.818, 21.434], [-0.009, 1.865, 18.304], [-1.596, 2.742, 19.887], [-1.589, 4.578, 21.434], [-1.63, 4.557, 18.306], [-0.001, 2.707, 16.057], [-2.413, 1.392, 16.057], [0.001, -0.001, 16.013], [-2.346, -1.355, 16.057], [-3.965, 1.374, 13.773], [-1.586, 2.747, 13.773], [-3.965, -1.374, 13.773], [-1.586, 0.0, 13.773], [-3.172, 2.747, 11.53], [-0.793, 4.121, 11.53], [-3.172, 0.0, 11.53], [-0.793, 1.374, 11.53], [-2.379, -1.374, 9.29], [0.0, 0.0, 9.29], [-2.379, 1.374, 9.29], [0.0, 2.747, 9.29], [-1.586, 0.0, 7.034], [-3.965, -1.374, 7.034], [-1.586, 2.747, 7.034], [-3.965, 1.374, 7.034]]}}], "notes_on_the_results": {"notes": ["the sheet is chemically bound, by over 1 J/m², so mixed states may lie in its gap, and the barriers only say where the free sheet's edges would lie"]}, "run_times": ["starting structure from the learned potential PET-MAD, 2 runs (25 to 29 atoms): 23 to 25 s each on 16 vCPUs (AMD EPYC).", "r²SCAN+rVV10 relaxation in our DFT code, 2 runs (25 to 29 atoms): 110 to 212 s each on 16 vCPUs (Intel Xeon).", "r²SCAN+rVV10 single point in our DFT code, 2 runs (25 to 29 atoms): 69 to 149 s each on 16 vCPUs (AMD EPYC, Intel Xeon).", "r²SCAN+rVV10 single points on the whole and its two parts in our DFT code, 2 runs (25 to 29 atoms): 37 to 115 s each on 16 vCPUs (AMD EPYC, Intel Xeon)."]}